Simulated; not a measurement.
{"formula": "Bi2CuUS6", "space_group": "R3", "property": "effective masses", "method": {"name": "r²SCAN+rVV10 without spin–orbit coupling or phonons, as the bare bands' conductivity masses, averaged over each edge's carriers at 300 K", "program": "The DFT code and BoltzTraP2 26.3.1", "known_error": "We have no test on magnets or on bands as narrow as its holes', whose masses depend strongly on the functional, and whose real carriers often hop as small polarons."}, "notes": ["A carrier's mass is the harmonic mean over directions.", "The distance to the next band is the least at one k-point, among the states within 0.1 eV of the edge.", "A density-of-states mass is that of one band with both spins which would hold as many carriers.", "The moments are held in their order, which a real crystal may have lost at 300 K. Another order, even of nearly the same energy, can halve or double a heavy mass.", "In reality an actinide's 5f bands are much changed by spin–orbit coupling and by correlation, which are left out, so the figures for any edge that is made of them are only a rough guide.", "Coordinates of k are in the reciprocal axes of the conventional cell.", "The remaining notes are on the crystal's structure and ground state.", "A partly filled 5f shell has several states in r²SCAN, and a calculation can end in one that is up to 0.1 eV per atom above the lowest, with another gap and another ranking of the magnetic orders.", "The ground state's moments on uranium are the spins alone, without the orbital moments that spin–orbit coupling brings. The real moments on uranium, and their order, may be quite different, or they may vanish.", "r²SCAN puts the filled 5f levels of uranium too high and the empty ones too low, so the real gap may be much wider than r²SCAN's.", "The ground state's two gaps alone don't show whether spin–orbit coupling has inverted the bands.", "With spin–orbit coupling a gap in r²SCAN+rVV10 is usually too narrow, unless the bands are inverted, so it needn't be nearer the real one than the gap without.", "r²SCAN+rVV10 can choose the wrong magnetic order, or give one to a crystal that really has none."], "caution": "Some of these results are doubtful; see the notes after them.", "values": {"electron_mass_mₑ": 2.4, "electron_masses_by_direction_mₑ": {"in the ab plane": 2.5, "along c": 2.3}, "electron_density_of_states_mass_mₑ": 3.0, "effective_density_of_conduction_states_at_300_K_per_cm3": 1.3e+20, "conduction_bottom_at": "zone-boundary point k = (0.5, 0, 0.5)", "distance_to_the_next_conduction_band_of_its_spin_eV": 0.14, "distance_to_the_conduction_bottom_of_the_other_spin_eV": 0.43, "hole_mass_mₑ": 3.1, "hole_masses_by_direction_mₑ": {"in the ab plane": 2.6, "along c": 4.9}, "hole_density_of_states_mass_mₑ": 7.2, "effective_density_of_valence_states_at_300_K_per_cm3": 4.8e+20, "valence_top_at": "near k = (0.11, 0.24, 0.49)", "distance_to_the_next_valence_band_of_its_spin_eV": 0.01, "distance_to_the_valence_top_of_the_other_spin_eV": 0.03}, "structure": {"cell": {"a": 6.829, "c": 18.456}, "sites": [["Bi", "3a", 0, 0, 0], ["Bi", "3a", 0, 0, 0.4854], ["Cu", "3a", 0, 0, 0.2335], ["U", "3a", 0, 0, 0.8045], ["S", "9b", 0.0122, 0.3774, 0.5601], ["S", "9b", 0.039, 0.707, 0.3932]], "relaxed_in": "r²SCAN+rVV10", "starting_structure": "a calculated one from the Alexandria database"}, "ground_state": {"method": "r²SCAN+rVV10", "program": "dft", "energy_above_hull_meV_per_atom": 83, "magnetic_order": "ferromagnetic", "kind_of_order_is_decided_in_this_method": false}, "notes_on_the_results": {"notes": ["HSE06 puts the valence top at Γ, so the holes' masses may differ from these.", "The remaining notes are on the crystal's structure and ground state.", "The magnetic order is undecided, since the lowest states are too close to rank with confidence.", "The gap depends on the order: in r²SCAN+rVV10 and on the same k-points, another state, with opposed spins and no net moment, has a gap that is 0.09 eV wider."]}, "run_times": {"this_property": ["r²SCAN+rVV10 single point with band energies, 6 runs (10 atoms, 196 k-points, spin-polarised): from 17 s (bands at 40 k-points) to 96 s (bands at 320 k-points) on 16 vCPUs (Intel Xeon), summing to 5.5 min.", "BoltzTraP2, band interpolation and Boltzmann transport (10 atoms, 13 bands, 547 irreducible k-points): 8 s on 4 vCPUs (AMD EPYC).", "Together these used 89 vCPU-minutes."]}}